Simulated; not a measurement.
{"material": "perovskite BaTiO₃ with 2 Ga for Ti and 1 O vacancy in 8 formula units, in the lowest arrangement found, stress-free", "wanted": "its permittivity, soft modes and gap, as a capacitor's dielectric", "series": ["perovskite ATiO₃ with 2 Ga for Ti and 1 O vacancy in 8 formula units, in the lowest arrangement found, stress-free: A changes", "perovskite BaTiO₃ with 2 M for Ti and 1 O vacancy in 8 formula units, in the lowest arrangement found, stress-free: M changes", "perovskite BaMO₃ with 2 Ga for M and 1 O vacancy in 8 formula units, in the lowest arrangement found, stress-free: M changes"], "method": "Plane-wave PAW DFT in VASP 6.6.1 (a patched build, r10), at 0 K and without spin, in a neutral periodic cell, Ba₈Ti₆Ga₂O₂₃. It has a cutoff of 600 eV, mostly the GW potentials, a correction for Pulay stress, and 8 k-points, moved a quarter of a step off Γ. The learned potential PET-MAD relaxed all 11 distinct arrangements of the added and missing atoms. It then searched for distortions from 188 shaken starts, and PBEsol relaxed its lowest 3 minima and went on from the lowest. The arrangements had two searches, of which the second and longer favoured symmetric ones, and replaced the first only if PBEsol put it 3 meV per formula unit lower. As the cell repeats, its added Ga atoms form endless rows of sites under 4 Å apart. Each functional relaxed the atoms and the lattice itself, and went on downhill wherever a vibration at Γ was unstable, alone or with a strain, whose stiffness was taken from the learned potential. So only distortions with this cell's period were tried. Force constants are by central differences: along all 114 directions in PBEsol, and along the soft and polar ones (16 in r²SCAN+rVV10 and 21 in the LDA) in the others, with PBEsol's between the rest. Optical permittivities and Born charges are by perturbation theory, which VASP doesn't have for meta-GGAs. So each permittivity that is labelled r²SCAN+rVV10 has that functional's structure and forces, but PBEsol's optical part and Born charges on that structure. For fields of 1 MV/cm, the atoms are relaxed at fixed strain under the field's forces on their zero-field Born charges, with the symmetry that the field leaves. Gaps are on a finer mesh through Γ. A hybrid's is for the r²SCAN+rVV10 structure, as PBEsol's gap there plus the hybrid's change from it on a coarse mesh. The dielectric-dependent hybrid is PBE0 with its share of exact exchange set to 1 over PBEsol's mean optical permittivity there. In r²SCAN+rVV10 the force on an atom of Ga has a numerical ripple as it crosses the real-space grid. That was measured by sliding the whole crystal rigidly, at one k-point, and taken off the force constants, though some of it remains in the structure and in the values in a field. ", "definitions": "Permittivities are relative and at fixed strain, for one domain with classical ions at 0 K, and have no part from moving walls, hopping defects or carriers. a, b and c are the conventional axes of the ideal perovskite structure, as this cell deforms them. Where it shears them, values along a, b and c are along the three perpendicular directions that lie nearest to them. A mean is a third of the trace. A numerical range is for every force constant being 0.1 eV/Å² stiffer or softer, and a permittivity is given as over a value where a direction that carries a dipole is too flat to resolve. The permittivity between two fields is the change in electric displacement over the change in field, each applied to the relaxed cell. An axis's soft mode is the lowest transverse vibration that gives at least a tenth of the ions' permittivity along it, or else the one that gives most. Where several give about a tenth, a slight change in the forces can change which that is. A negative frequency is an imaginary one. A polar distortion is one that allows a polarisation which the ions on their ideal sites wouldn't, and may be only a dopant's off-centring. Shifts are from the nearest ideal sites, less the anions' mean shift. Their polarisation has no part from the electrons, and includes that of the atoms that move around a dopant or vacancy, which isn't ferroelectricity. Space groups hold within 0.012 Å, and coordinations are Hoppe's effective ones. A cell's framework is the bonds of the cations on Ti's sites, up to 1.3 times each one's mean length. The cell counts as its phase while it keeps most of the ideal framework's bonds, gains few others, and keeps roughly its shape, so it may be tilted, distorted, or rebuilt around a dopant.", "known_errors": ["Against measurements, where the first method is judged by marks that were set beforehand. In these checks alone, a cell with any polar distortion counts as having a 1/ε of 0, since none of the measured crystals is ferroelectric.", "1/ε of titanates and KTaO₃ at room temperature, in r²SCAN+rVV10, PBEsol and the LDA: 5 values are off by a mean 46%, 61% and 32%, or with signs −43%, −61% and −12% (mark 20%). That misses. Scored again afterwards, with each polar cell's own permittivity: 5 values are off by a mean 36%, 42% and 32%, or with signs −33%, −41% and −12%.", "1/ε of rutile, titanates and BaZrO₃ under 50 K, in r²SCAN+rVV10, PBEsol and the LDA: 6 values are off by a mean 32%, 49% and 31%, or with signs −27%, −49% and −2.7% (mark 20%). That misses.", "1/ε between undoped oxides or their axes, in r²SCAN+rVV10, PBEsol and the LDA: 20 changes are off by 23%, 24% and 26% of their mean size (mark 50%); the sign is right in 20, 20 and 20 of 20 (mark 80%). That passes. Scored again afterwards, with each polar cell's own permittivity: 20 changes are off by 24%, 26% and 26% of their mean size; the sign is right in 20, 19 and 20 of 20.", "1/ε with doping or alloying, in rutile, perovskites and MgO, where Al in rutile has only a sign, in r²SCAN+rVV10, PBEsol and the LDA: 7 changes are off by 132%, 122% and 136% of their mean size (mark 50%); the sign is right in 8, 5 and 7 of 10 (mark 80%). That misses. Scored again afterwards, with each polar cell's own permittivity: 7 changes are off by 62%, 72% and 63% of their mean size; the sign is right in 8, 6 and 7 of 10.", "Whether a crystal, alloy or strained film is ferroelectric when cold, in r²SCAN+rVV10, PBEsol and the LDA: it's right in 17, 15 and 17 of 19 (mark 80%). That passes.", "SrTiO₃'s permittivity between ±1 MV/cm at room temperature, from a fit that is probably extrapolated, and which of two directions in rutile a field lowers more, in r²SCAN+rVV10, PBEsol and the LDA: 1 value is off by 39%, 54% and 17%, or with signs 39%, 54% and 17% (mark 30%); the sign is right in 1, 1 and 1 of 1 (mark 100%). That misses.", "Undoped oxides' soft modes at room temperature, in r²SCAN+rVV10, PBEsol and the LDA: 11 values are off by a mean 17%, 27% and 15%, or with signs −14%, −27% and −9% (mark 15%). That misses.", "Undoped oxides' lattice constants at room temperature, in r²SCAN+rVV10, PBEsol and the LDA: 12 values are off by a mean 0.2%, 0.3% and 1.2%, or with signs −0.2%, −0.3% and −1.2% (mark 0.5%). That passes.", "Undoped oxides' optical permittivity, which for the first method is PBEsol's on its structure, in r²SCAN+rVV10, PBEsol and the LDA: 7 values are off by a mean 15%, 16% and 15%, or with signs 15%, 16% and 15% (mark 10%). That misses.", "Undoped oxides' gaps, mostly optical ones, in HSE06, the dielectric-dependent hybrid, r²SCAN+rVV10, PBEsol and the LDA: 18 values are off by a mean 8%, 6%, 29%, 42% and 40%, or with signs −2.6%, 3.0%, −29%, −42% and −40% (mark 10%); 11 changes are off by 38%, 20%, 38%, 48% and 43% of their mean size (mark 50%); the sign is right in 10, 11, 10, 9 and 10 of 11 (mark 80%). That passes.", "A ferroelectric cell's permittivity is that of one frozen domain. So a dopant or strain that makes it more polar can lower it here, and yet raise it at room temperature, by bringing the Curie point nearer. No such permittivity has a check against measurements.", "A finer k-mesh moved a soft mode's force constant by up to 0.1 eV/Å² in rutile, anatase and SrTiO₃, which is about 3% of a permittivity of 100, and 30% of one of 1,000. Equivalent axes can differ by as much. Four cases were repeated whole on finer meshes, which moved their gaps by under 1%.", "In the first 63 repeats in Quantum ESPRESSO, with other potentials, PBEsol's 1/ε differed by a median 3%. Soft crystals differed more: KTaO₃'s permittivity was about 330 here and 2,500 there, and BaO's 109 and 75.", "A doped cell is one arrangement, and not an average over them. So the arrangement, and the cell's shape, can decide the sign of a change, and of a trend with the share.", "The learned potential slightly favours polar forms. Of the first 135 cells that were searched again from another seed, two ended lower, by 1 and 4 meV per formula unit. "], "doubts": ["Some of these results are doubtful; see the notes after them."], "its_share_of_the_ions'_permittivity": {"PBEsol": [0.1, 0.94, 0.94], "LDA": [0.17, 0.75, 0.75]}, "the_cell's_lowest_and_highest_optical_vibration_per_cm": {"PBEsol": [57, 790]}, "gap_eV": {"PBEsol": 2.16, "LDA": 2.02, "HSE06": 3.69, "dielectric-dependent hybrid": 3.77}, "dielectric-dependent_hybrid's_share_of_exact_exchange": 0.177, "space_group": {"r²SCAN+rVV10": "P4mm, with a polar distortion", "PBEsol": "P4mm, with a polar distortion", "LDA": "P4mm, with a polar distortion"}, "a_b_c_A": {"PBEsol": [4.076, 3.94, 3.94], "LDA": [4.011, 3.911, 3.911]}, "angles_deg": {"PBEsol": [90.0, 90.0, 90.0], "LDA": [90.0, 90.0, 90.0]}, "volume_per_formula_unit_A3": {"PBEsol": 63.29, "LDA": 61.36}, "polarisation_of_the_ions'_shifts_by_formal_charges_uC_per_cm2": {"PBEsol": 16.2, "LDA": 12.6}, "changes": {"from": "perovskite BaTiO₃, stress-free", "the gap, in eV": {"PBEsol": -0.16, "LDA": -0.11, "HSE06": -0.18, "dielectric-dependent hybrid": -0.11, "methods_agree_on_the_sign": "yes"}}, "notes_on_the_results": {"doubts": ["In r²SCAN+rVV10 and PBEsol a vibration that carries a dipole is so soft that the static permittivity along c (the most polarisable axis in PBEsol) is uncertain by more than 20%.", "The functionals differ more than twofold on the static permittivity along c (the most polarisable axis in PBEsol).", "In r²SCAN+rVV10, PBEsol and the LDA the cell is polar, so its permittivity may be a frozen ferroelectric's, and far from that at room temperature."]}, "run_times": ["a search with the learned potential PET-MAD (39 atoms): 193 s on 16 vCPUs (Intel Xeon).", "a search with the learned potential PET-MAD (39 atoms): 281 s on 32 vCPUs (AMD EPYC).", "PBEsol relaxation in VASP, 4 runs (39 atoms): 245 to 505 s each on 32 vCPUs (AMD EPYC, Intel Xeon).", "PBEsol forces on displaced atoms in VASP, 3 runs (39 atoms): 1,831 to 2,157 s each on 32 vCPUs (AMD EPYC).", "r²SCAN+rVV10 relaxation in VASP (39 atoms): 2,080 s on 32 vCPUs (AMD EPYC).", "PBEsol permittivity and Born charges by perturbation theory in VASP, 2 runs (39 atoms): 1,928 to 2,893 s each on 32 vCPUs (AMD EPYC).", "r²SCAN+rVV10 forces on displaced atoms in VASP, 3 runs (39 atoms): 879 to 1,857 s each on 32 vCPUs (AMD EPYC).", "r²SCAN+rVV10 forces on a crystal that slides across the grid in VASP (39 atoms): 1,600 s on 16 vCPUs (Intel Xeon).", "r²SCAN+rVV10 relaxation under constant forces in VASP, 3 runs (39 atoms): 1,567 to 2,086 s each on 32 vCPUs (AMD EPYC).", "r²SCAN+rVV10 levels on a fine mesh in VASP (39 atoms): 1,114 s on 32 vCPUs (Intel Xeon).", "PBEsol relaxation under constant forces in VASP (39 atoms): 918 s on 32 vCPUs (Intel Xeon).", "PBEsol levels on a fine mesh in VASP, 2 runs (39 atoms): 547 to 613 s each on 32 vCPUs (AMD EPYC, Intel Xeon).", "LDA relaxation in VASP (39 atoms): 644 s on 32 vCPUs (AMD EPYC).", "LDA forces on displaced atoms in VASP, 3 runs (39 atoms): 274 to 1,317 s each on 32 vCPUs (AMD EPYC).", "LDA permittivity and Born charges by perturbation theory in VASP (39 atoms): 1,982 s on 32 vCPUs (AMD EPYC).", "LDA relaxation under constant forces in VASP (39 atoms): 615 s on 32 vCPUs (AMD EPYC).", "LDA levels on a fine mesh in VASP (39 atoms): 334 s on 32 vCPUs (Intel Xeon).", "HSE06 single point in VASP (39 atoms): 1,192 s on 32 vCPUs (AMD EPYC).", "dielectric-dependent hybrid single point in VASP (39 atoms): 712 s on 32 vCPUs (Intel Xeon)."]}